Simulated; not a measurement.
{"formula": "KNO3", "space_group": "Pnma", "property": "the electronic and static permittivities, Born charges and optical vibrations at Γ", "method": {"name": "the dielectric response, starting from the crystal as relaxed in HSEsol", "program": "our DFT code", "run_in": "HSEsol", "as_run": ["Our DFT code calculated the response to a field and the vibrations at Γ by perturbation theory in HSEsol, for the relaxed crystal. The force constants come from a coarser k-mesh than usual, and are corrected by the change that r²SCAN shows between the two."], "by_quantity": ["birefringence: HSEsol, of the electrons alone, at long wavelengths; in size", "refractive index: HSEsol, of the electrons alone, at long wavelengths"], "in_general": "Perturbation theory gives the electronic permittivity and, except in most magnets, the Born charges. Where it can't take the ground state's functional, another stands in. Harmonic vibrations give the ions' part. Against measurements, r²SCAN's electronic permittivity was typically 5% off (HSE06's 2%), at worst 31% high or 66% low, and the top frequency 3%. Across 120 crystals, r²SCAN's static permittivity was typically 4% off below 20, and 21% above. Our DFT code gives the electrons' response and force constants. A repeat uses VASP. Our own scripts take slopes where runs give only forces or Berry phases, impose symmetry and sum rules, find the modes, and apply Gonze and Lee's formulas."}, "notes": ["Our DFT code calculated the response to a field and the vibrations at Γ by perturbation theory in HSEsol, for the relaxed crystal. The force constants come from a coarser k-mesh than usual, and are corrected by the change that r²SCAN shows between the two."], "values": {"electronic_permittivity": 2.04, "static_permittivity": 4.5, "refractive_index": 1.428, "birefringence": 0.154, "lowest_optical_vibration_at_Γ_in_cm⁻¹": 56, "highest_vibration_at_Γ_without_the_longitudinal_shift_in_cm⁻¹": 1562, "highest_vibration_at_Γ_with_the_longitudinal_shift_in_cm⁻¹": 1569}, "structure": {"cell": {"a": 6.337, "b": 5.376, "c": 9.117}, "sites": [["K", "4c", 0.2459, 0.25, 0.0836], ["N", "4c", 0.0872, 0.25, 0.746], ["O", "4c", 0.0904, 0.25, 0.6103], ["O", "8d", 0.0877, 0.0506, 0.8139]], "relaxed_in": "HSEsol", "starting_structure": "a measured one from the Crystallography Open Database"}, "notes_on_the_results": {"notes": ["Electronic permittivity ε∞, with the ions held: 1.75 along a, 2.18 along b and 2.18 along c, with a mean of 2.04. Well below the gap and above the vibrations, the mean gives a refractive index of 1.428, and the birefringence is 0.154.", "Born charges in e, as means over directions: K +1.20, N +1.81 (principal values +0.28, +2.57 and +2.59), O1 −1.00 (principal values −1.82, −0.72 and −0.46), O2 −1.00 (principal values −1.82, −0.73 and −0.46).", "Static permittivity, with the ions free and the cell held: 4.20 along a, 4.73 along b and 4.62 along c, with a mean of 4.52. Of the 2.48 that the ions add to the mean, 0.80 comes from the vibration at 114 cm⁻¹ (kinetic energy 62% K and 29% O), 0.71 from that at 142 cm⁻¹ (58% K and 34% O) and 0.67 from that at 147 cm⁻¹ (59% K and 33% O). The polar vibrations' mean frequency, weighted by what each adds and taken over inverse squares, is 135 cm⁻¹. That leaves out those under 114 cm⁻¹, which together add only 0.09.", "Optical vibrations at Γ, without the longitudinal shift, run from 56 to 1562 cm⁻¹, and number 57. The lowest one's kinetic energy is 59% O, 27% K and 14% N, and the highest one's 70% N and 30% O. With the field that a long polar wave brings, the highest frequency in any direction is 1569 cm⁻¹."]}, "run_times": {"this_calculation": ["Our DFT code, HSEsol DFPT Γ-point phonons with their ground state (20 atoms, 18 k-points): 15 min on 16 vCPUs (Intel Xeon).", "Our DFT code, r²SCAN DFPT Γ-point phonons with their ground state, 2 runs (20 atoms): 17 s (18 k-points) and 42 s (36 k-points) on 16 vCPUs (AMD EPYC).", "Our DFT code, HSEsol single point (20 atoms, 8 k-points): 20 s on 16 vCPUs (AMD EPYC).", "Our DFT code, HSEsol DFPT permittivity and Born charges with their ground state (20 atoms, 8 k-points): 2.6 min on 16 vCPUs (AMD EPYC).", "Together these used 5.0 vCPU-hours."]}}